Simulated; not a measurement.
{"formula": "Li3Ga(BO3)2", "space_group": "P-1", "property": "Seebeck coefficient against doping and temperature", "of": {"carriers": "electrons"}, "method": {"name": "Boltzmann equation at a constant relaxation time, on r²SCAN's bands with spin–orbit coupling", "program": "The DFT code and BoltzTraP2 26.3.1", "known_error": "In our only tests with gaps over 1 eV in r²SCAN, on three oxides and TiCoSb, whose gaps reach 2.2 eV, it fell short of all 14 measured coefficients, typically by a third."}, "notes": ["BoltzTraP2 interpolated the bands from 224 k-points that symmetry leaves distinct, and misses further points near the edges by about 1 meV.", "Each mass is that of one parabolic band with as many electrons and the same conductivity or Seebeck coefficient.", "The values without an axis are for grains of all orientations side by side. In so low a symmetry the axes are the conductivity's principal ones, which are found anew at each doping and temperature.", "While one sign of carrier conducts, the coefficient depends on how the relaxation time changes with energy, and not on its length. The second set of values has scattering in proportion to the density of states, which in doped crystals missed measurements by more, nearly always falling short, and sometimes had the wrong sign.", "The highest power factor is sought among the dopings of 10¹⁷ to 10²¹ per cm³ that give the coefficient the carriers' own sign, and leave the Fermi level within 0.5 eV of the gap.", "Doping only moves the Fermi level in the static crystal's bands, which is crude at 10²¹ per cm³. Phonon drag and polarons are left out, and whether the crystal can be so doped or so heated isn't calculated.", "The remaining notes are on the crystal's structure and ground state.", "The gap in r²SCAN is typically 20 to 30% too narrow, by our tests."], "caution": "The crystal's structure or ground state is in some doubt; see the notes after the results.", "values": {"net_doping_per_cm3": [1e+18, 1e+19, 1e+20, 1e+21], "seebeck_coefficient_microvolt_per_K": {"300 K": [-435, -242, -85, -19], "600 K": [-526, -330, -149, -37], "900 K": [-580, -382, -194, -54]}, "seebeck_coefficient_with_scattering_by_density_of_states_microvolt_per_K": {"300 K": [-385, -196, -56, -2], "600 K": [-475, -280, -107, -8], "900 K": [-527, -330, -146, -16]}, "seebeck_coefficient_by_axis_microvolt_per_K": {"best conducting": {"300 K": [-436, -243, -86, -20], "600 K": [-527, -331, -150, -40], "900 K": [-581, -384, -196, -58]}, "second": {"300 K": [-435, -242, -85, -20], "600 K": [-526, -330, -149, -41], "900 K": [-580, -383, -195, -60]}, "third": {"300 K": [-434, -241, -84, -15], "600 K": [-524, -328, -147, -28], "900 K": [-576, -379, -190, -40]}}, "conductivity_over_relaxation_time_1e18_per_ohm_m_s": {"300 K": [0.044, 0.44, 4.2, 33], "600 K": [0.042, 0.42, 4.1, 32], "900 K": [0.041, 0.4, 3.9, 31]}, "conductivity_over_relaxation_time_by_axis_1e18_per_ohm_m_s": {"best conducting": {"300 K": [0.052, 0.52, 5.0, 41], "600 K": [0.05, 0.5, 4.9, 40], "900 K": [0.049, 0.48, 4.7, 39]}, "second": {"300 K": [0.044, 0.44, 4.2, 34], "600 K": [0.042, 0.42, 4.1, 33], "900 K": [0.041, 0.4, 3.9, 32]}, "third": {"300 K": [0.036, 0.36, 3.4, 25], "600 K": [0.034, 0.34, 3.3, 24], "900 K": [0.033, 0.32, 3.1, 22]}}, "fermi_level_above_the_conduction_band_bottom_eV": {"300 K": [-0.06, 0.0, 0.12, 0.5], "600 K": [-0.19, -0.06, 0.1, 0.49], "900 K": [-0.33, -0.15, 0.06, 0.48]}, "conductivity_mass_in_electron_masses": {"300 K": [0.64, 0.65, 0.67, 0.85], "600 K": [0.67, 0.67, 0.69, 0.87], "900 K": [0.69, 0.7, 0.71, 0.9]}, "seebeck_mass_in_electron_masses": {"300 K": [0.64, 0.64, 0.64, 0.63], "600 K": [0.64, 0.64, 0.65, 0.62], "900 K": [0.65, 0.65, 0.65, 0.61]}, "highest_power_factor_over_relaxation_time_1e10_W_per_m_K2_s": {"300 K": 3.3, "600 K": 9.1, "900 K": 16}, "doping_at_that_power_factor_per_cm3": {"300 K": 5e+19, "600 K": 1e+20, "900 K": 2e+20}, "seebeck_coefficient_at_that_power_factor_microvolt_per_K": {"300 K": -129, "600 K": -136, "900 K": -142}, "gap_of_these_bands_eV": 4.97}, "structure": {"cell": {"a": 4.924, "b": 6.202, "c": 7.895, "alpha": 74.67, "beta": 90.84, "gamma": 90.46}, "sites": [["Li", "2i", 0.1761, 0.5335, 0.26], ["Li", "2i", 0.1659, 0.2425, 0.6085], ["Li", "2i", 0.3223, 0.4021, 0.9259], ["Ga", "2i", 0.3541, 0.0512, 0.2688], ["B", "2i", 0.1613, 0.8248, 0.9105], ["B", "2i", 0.3408, 0.6742, 0.5703], ["O", "2i", 0.1217, 0.1737, 0.0902], ["O", "2i", 0.2063, 0.5111, 0.6832], ["O", "2i", 0.2236, 0.7833, 0.4078], ["O", "2i", 0.2995, 0.6684, 0.0305], ["O", "2i", 0.2895, 0.9857, 0.778], ["O", "2i", 0.3894, 0.2661, 0.3985]], "relaxed_in": "r²SCAN", "starting_structure": "a calculated one from the Materials Project"}, "ground_state": {"method": "r²SCAN", "program": "dft", "energy_above_hull_meV_per_atom": 14, "magnetic_order": "none"}, "notes_on_the_results": {"notes": ["The bands have a gap of 4.97 eV, against a gap of 4.97 eV without spin–orbit coupling.", "Within 0.3 eV of their bottom, the conduction bands have minima at Γ (one valley).", "The remaining notes are on the crystal's structure and ground state.", "The crystal's relaxation moved far from the starting structure."]}, "run_times": {"this_property": ["r²SCAN+SOC single point with band energies, 3 runs (24 atoms, 48 k-points): from 30 s (bands at 71 k-points) to 36 s (bands at 111 k-points) on 16 vCPUs, summing to 97 s.", "BoltzTraP2, band interpolation and Boltzmann transport (24 atoms, 12 bands, 224 irreducible k-points): 7 s on 4 vCPUs (AMD EPYC).", "BoltzTraP2, band interpolation and search for valleys (24 atoms, 12 bands, 224 irreducible k-points): 4 s on 4 vCPUs (AMD EPYC).", "Together these used 27 vCPU-minutes."]}}